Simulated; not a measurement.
{"formula": "MnFe3Al4", "space_group": "P4/mmm", "property": "magnetocrystalline anisotropy and orbital moments", "method": {"name": "r²SCAN with spin–orbit coupling, in the projected form, by second variation, summed by tetrahedra", "program": "dft", "known_error": "On 20 ferromagnetic metals in our tests, given their measured structures and orders, it had the measured easy direction for 16 and the anisotropy constant within a factor of two for 10, but another order can reverse its sign. r²SCAN has no unique form for spins that can tilt. On 60 random magnets with small cells, in the DFT code but with smearing, older PAW data and coarser k-meshes, the spin–orbit part in its multicollinear form, which we trust less, differed from the projected form's by a median of 21%, and had the other sign for 6. In the projected form, second variation came within 10% of self-consistent runs for 56 of the 58 of those that had both."}, "notes": ["These values belong to the calculated collinear order, which may well not be the real one, and another order would have others.", "The anisotropy is for 0 K, and includes the dipolar energy. We haven't tested the orbital moments against measurements.", "The remaining notes are on the crystal's structure and ground state.", "r²SCAN can give a metal moments that are too large, or that the real one lacks, and can choose the wrong order."], "caution": "Some of these results are doubtful; see the notes after them.", "structure": {"cell": {"a": 2.65, "c": 14.861}, "sites": [["Mn", "1a", 0, 0, 0], ["Fe", "1b", 0, 0, 0.5], ["Fe", "2g", 0, 0, 0.2514], ["Al", "2h", 0.5, 0.5, 0.1265], ["Al", "2h", 0.5, 0.5, 0.3753]], "relaxed_in": "r²SCAN", "starting_structure": "a calculated one from the Alexandria database"}, "values": {"anisotropy_constant_MJ_per_m3": -0.69, "anisotropy_energy_meV_per_magnetic_atom": -0.11, "easy_plane_at_right_angles_to": "c", "direction_is_clear_of_the_k_point_error": true, "spin_magnetisation_T": 0.06, "orbital_moments_μB": {"spins along c": {"Mn": 0.016, "Fe1": 0.051, "Fe2": 0.052}, "spins along a": {"Mn": 0.011, "Fe1": 0.058, "Fe2": 0.057}}}, "ground_state": {"method": "r²SCAN", "program": "dft", "energy_above_hull_meV_per_atom": null, "magnetic_order": "ferrimagnetic"}, "notes_on_the_results": {"notes": ["In the calculated order, spins are parallel out to 2.65 Å, and opposed in all of the Fe1–Fe2 pairs at 3.70 Å and in all of the Fe2–Mn pairs at 3.74 Å. An element's sites are numbered as they come in the structure. The real crystal's pattern can be another.", "Spin–orbit coupling is added to the collinear state by second variation. In r²SCAN the spin moments within atomic spheres are Mn 2.99, Fe1 2.51, Fe2 −2.53 μB. The magnetic atoms are taken to be those of Mn, Fe1 and Fe2.", "The spins lie in the plane at right angles to c. Along c they cost 0.113 meV per magnetic atom more, so K = −0.69 MJ/m³, to within about 0.01 from the k-points and how they are summed.", "In meV per magnetic atom, the energy along a less that along c is made of +0.014 from spin–orbit coupling in second variation with smearing, +0.001 from removing the smearing and −0.128 from the dipolar fields between the atoms (without a sample's shape). Half the change in each element's spin–orbit energy is Mn +0.044, Fe −0.024, Al −0.006. That splits what two elements cause together equally between them, and would add up to the first part if second order were exact.", "Orbital moments are means over a site's atoms, projected on orthogonalised (Löwdin) atomic orbitals, in second variation, and positive where parallel to the atom's spin.", "The anisotropy field 2|K|/M would be 29.1 T, but no field, magnetic hardness or energy product is given as a value where μ₀M is under 0.2 T.", "The elements' parts nearly cancel, so second variation may be far off a self-consistent result.", "The dipolar part is summed over the spin density of the run without spin–orbit coupling. It leaves out each atom's field on itself, taking an atom to be all the points that lie nearest to it.", "In its projected form, r²SCAN sees the spin density only along the direction that is being tested, so a tilt of the spins away from that direction has no exchange field.", "The finest k-mesh has 3,200 points. The directions' energies are summed on it by tetrahedra, which have no smearing but converge more slowly with the k-mesh. The density, the spin and orbital moments and the elements' shares have a Gaussian smearing of 0.1 eV. The PAW data and the cutoff, of 561 eV, are the defaults of the DFT code.", "The remaining notes are on the crystal's structure and ground state.", "The crystal's relaxation moved far from the starting structure.", "The energy above the hull isn't given."]}, "run_times": {"this_property": ["r²SCAN single point (8 atoms, 400 k-points, spin-polarised): 36 s on 4 vCPUs (Intel Xeon).", "NumPy and SciPy, dipolar sum over the spin density: 8 s on 4 vCPUs (Intel Xeon).", "r²SCAN single point with force-theorem magnetic anisotropy, continued from the converged state (8 atoms, 400 k-points, 3,200-point k-mesh for the non-self-consistent bands, spin-polarised): 3.2 min on 4 vCPUs (Intel Xeon).", "Together these used 16 vCPU-minutes."]}}